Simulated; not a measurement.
{"formula": "Ni7Zn3", "space_group": "C2/m", "property": "plasma frequency and Fermi velocity", "method": {"name": "r²SCAN", "program": "The DFT code and BoltzTraP2 26.3.1", "known_error": "In our tests on 28 metals, its plasma frequencies missed the measured ones by 13% in the median and were mostly too high, most of all in the magnets Fe and FeSn, at 1.7 and 2.6 times the measured."}, "notes": ["BoltzTraP2 interpolated the bands from 3946 irreducible k-points. The sums over the Fermi surface are at 300 K, without spin–orbit coupling. The plasma frequency is Drude's, unscreened. All electrons are taken to have one mean free path λ, which isn't calculated. Correlations that make electrons heavier are left out.", "These are the figures of the magnetic order that is given, and can change much with that order.", "The remaining notes are on the crystal's structure and ground state.", "r²SCAN can give a metal moments that are too large, or that the real one lacks, and can choose the wrong order."], "structure": {"cell": {"a": 12.762, "b": 3.598, "c": 4.989, "beta": 104.01}, "sites": [["Ni", "2a", 0, 0, 0], ["Ni", "4i", 0.201, 0, 0.6002], ["Ni", "4i", 0.4007, 0, 0.2002], ["Ni", "4i", 0.4006, 0, 0.6964], ["Zn", "2c", 0, 0, 0.5], ["Zn", "4i", 0.197, 0, 0.1048]], "relaxed_in": "r²SCAN", "starting_structure": "a calculated one from the Alexandria database"}, "values": {"plasma_frequency_eV": 4.39, "rms_fermi_velocity_1e5_m_per_s": 3.77, "resistivity_times_mean_free_path_1e-16_ohm_m2": 11.9, "lowest_plasma_frequency_eV": 4.22, "highest_plasma_frequency_eV": 4.63, "resistivity_times_mean_free_path_along_best_axis_1e-16_ohm_m2": 10.9, "resistivity_times_mean_free_path_along_worst_axis_1e-16_ohm_m2": 13.9, "spin_polarisation_of_current_percent": 55}, "ground_state": {"method": "r²SCAN", "program": "dft", "energy_above_hull_meV_per_atom": 24, "magnetic_order": "ferromagnetic"}, "notes_on_the_results": {"notes": ["The plasma frequency is 4.63 eV at 23° from the normal to the ab plane, 4.31 at 4° from [10−1] and 4.22 along b, with a root mean square of 4.39.", "The resistivity times λ is 10.9 × 10⁻¹⁶ Ω m² at 3° from the normal to the ab plane, 11.3 along b and 13.9 at 3° from a, with a harmonic mean of 11.9.", "The mean plasma frequency is 3.86 eV for the majority spin and 2.08 eV for the minority spin, which add in squares. In these sums the two spins have 0.18 and 0.40 states per eV and atom, with root-mean-square velocities of 5.95 and 2.15 × 10⁵ m/s. With one relaxation time, the current's spin polarisation is 55%, in favour of the majority spin."]}, "run_times": {"this_property": ["r²SCAN single point with band energies, 16 runs (10 atoms, 800 k-points, spin-polarised): from 27 s (bands at 205 k-points) to 52 s (bands at 493 k-points) on 16 vCPUs (AMD EPYC), summing to 11 min.", "BoltzTraP2, band interpolation and Boltzmann transport, 3 runs (10 atoms, 16 bands): from 20 s (205 irreducible k-points) to 29 s (1,403 irreducible k-points) on 4 vCPUs (AMD EPYC), summing to 70 s.", "BoltzTraP2, band interpolation and Boltzmann transport (10 atoms, 16 bands, 3,946 irreducible k-points): 61 s on 32 vCPUs (AMD EPYC).", "Together these used 3.5 vCPU-hours."]}}